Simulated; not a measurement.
{"formula": "YCo3", "space_group": "Pmmn", "property": "magnetic ground state among collinear orders", "method": {"name": "r²SCAN", "program": "dft", "known_error": "On metals of V to Ni other than oxides and halides in our tests, it told rightly whether a magnet has a net moment or is an antiferromagnet in 82 of 96, made strong magnets' net moments 14% too large on average, and gave moments to 13 of 22 that have no magnetic order. Its competing phases and elements may have used any of our builds. Put on one zero, their energies agreed within 0.13 meV per atom in nine of ten, but about one magnetic run in fifty ended in another state."}, "notes": ["The moments are spins alone, and a site's is that within a sphere whose radius is about 0.4 of its atom's shortest bond.", "A label such as Co1 counts that element's sites, in the structure's order.", "r²SCAN puts the magnetic metals Cr, Fe and Co too low in energy beside many of their compounds, so one that has been made can seem unstable, most of all where that element is among its competing phases.", "Plain r²SCAN's moments in the antiferromagnetic metals that we tested were about right where the measured ones are large, but 1 to 2 μB too high where those are about 2 μB or less. Plain r²SCAN also gives moments, small or large, to many metals that have no magnetic order."], "caution": "Some of these results are doubtful; see the notes after them.", "structure": {"origin_choice": 2, "cell": {"a": 4.036, "b": 6.066, "c": 5.353}, "sites": [["Y", "2a", 0.25, 0.25, 0.1228], ["Co", "2b", 0.25, 0.75, 0.3377], ["Co", "4e", 0.25, 0.0577, 0.6039]], "relaxed_in": "r²SCAN", "starting_structure": "a calculated one from the Alexandria database"}, "values": {"magnetic_order": "antiferromagnetic", "kind_of_order_is_decided_in_this_method": true, "net_moment_μB_per_formula_unit": 0.0, "site_moments_μB": {"Y": [0.05, -0.05], "Co1": [1.85, -1.85], "Co2": [1.77, -1.77]}, "list_of_orders": [{"order": "the ground state's order (spins opposed in none of the Co2–Co2 pairs at 2.32 Å, none of the Co1–Co2 pairs at 2.35 Å, none of the Co2–Co2 pairs at 2.40 Å, all of the Co1–Co2 pairs at 4.38 Å and none at 4.41 Å)", "energy_meV_per_magnetic_atom": -6.6}, {"order": "parallel spins", "energy_meV_per_magnetic_atom": 0}, {"order": "spins opposed in none of the Co2–Co2 pairs at 2.32 Å, 1/3 of the Co1–Co2 pairs at 2.35 Å, half of the Co2–Co2 pairs at 2.40 Å, all of the Co1–Co2 pairs at 4.38 Å and none at 4.41 Å", "energy_meV_per_magnetic_atom": 201}, {"order": "spins opposed in all of the Co2–Co2 pairs at 2.32 Å, 1/3 of the Co1–Co2 pairs at 2.35 Å, half of the Co2–Co2 pairs at 2.40 Å, none of the Co1–Co2 pairs at 4.38 Å and all at 4.41 Å", "energy_meV_per_magnetic_atom": 232}]}, "measured": ["Measured on YCo3 (R-3m): net moment 0.45 μB/atom (by vibrating-sample magnetometry, on a powder).", "Measured on YCo3 (phase not stated): saturation moment per atom 0.38 μB (4.2 K, crystalline compound).", "Measured on YCo3 (R-3m): saturation moment per atom 0.38 μB (crystalline, average Co moment)."], "ground_state": {"method": "r²SCAN", "program": "dft", "energy_above_hull_meV_per_atom": 58}, "notes_on_the_results": {"notes": ["By their coarse meshes of k-points, the list's energies can be several meV off.", "Another structure of this formula, a measured one (COD 1539690) in space group R-3m, lies 16 meV per atom below the crystal.", "Spins are parallel out to 4.04 Å, and opposed in all of the Co1–Co2 pairs at 4.35 Å and in none at 4.43 Å. The spins form (001) layers 1.4 to 3.9 Å apart, two up and two down.", "This is the lowest state found from 27 collinear starts. The list's distances and energies, per Co, are from rougher runs with fewer k-points, on the structure relaxed from parallel spins. With the two compared states relaxed and with the full k-points, this state lies 6.6 meV per Co below parallel spins. The list leaves out further states, from +209 up."]}}